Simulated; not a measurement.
{"formula": "ZnTe", "space_group": "F-43m", "property": "a dopant's or impurity's charge states, levels and formation energy", "of": {"defect": "B on Te's site"}, "series": ["Guests on Te's site in ZnTe (F-43m)", "B on Te's site in different crystals"], "results": {"r²SCAN+rVV10": {"method": {"name": "r²SCAN+rVV10 supercell at one k-point, searched from several starting structures in PBEsol, corrected for its size, and set against HSE06's band edges, with the energies of the states that are stable or nearly so from a larger supercell of 128 atoms", "program": "VASP 6.6.1 for the supercells and the alignment of the band edges, and our DFT code for the host's permittivities, gap in HSE06 and competing phases, with our own scripts for the search, the relaxations and the size correction", "known_error": "As it's run here, against 16 measured levels of s and p elements on a site (12 in Si or Ge), this method was 0.09 eV off on average, or 7% of the gap (34% at worst), where guessing mid-gap is 31% off. That passed our mark. It gave no value for 2 more. The tests of the method as it's run here weren't blind: the calculation, and our rules for which values count, were refined after results on those cases had been seen, though nothing was fitted to them. Formation energies were checked only for 8 interstitial 3d metals in Si, and were 0.43 eV (16%) from measured ones on average, and mostly too low.", "formation_energies": "They are VASP's, all raised by 0.02 eV, which is our DFT code's difference from it on single points at a charge of −2, each with its own elements. That is because VASP's PAW files here are lighter."}, "values": {"host_band_gap_in_HSE06_eV": 2.32, "stable_charges": [1, 0, -1, -2, -3], "transition_levels": [{"charges": "+1/0", "above_valence_band_eV": 0.04, "below_conduction_band_eV": 2.28}, {"charges": "0/-1", "above_valence_band_eV": 0.6, "below_conduction_band_eV": 1.73}, {"charges": "-1/-2", "above_valence_band_eV": 1.02, "below_conduction_band_eV": 1.31}, {"charges": "-2/-3", "above_valence_band_eV": 1.79, "below_conduction_band_eV": 0.53}], "formation_energy_with_fermi_level_at_valence_band_top_eV": {"+1": 4.18, "0": 4.22, "-1": 4.82, "-2": 5.84, "-3": 7.63}, "formation_energy_with_fermi_level_in_mid_gap_eV": 3.51, "growth_for_these_energies": {"favours_the_defect": "most", "chemical_potentials_from_elements_at_0_K_eV": {"B": 0.0, "Te": -1.07}, "in_equilibrium_with": ["elemental B", "elemental Zn"]}, "unpaired_electrons": {"+1": 2, "0": 1, "-1": null, "-2": 1, "-3": 0}, "capture_of_a_carrier": {"charge_before": -1, "captures": "electron", "zero_phonon_line_eV": 1.31, "relaxation_energy_eV": 0.19, "mean_phonon_energy_meV": null, "huang_rhys_factor": null, "classical_barrier_to_nonradiative_capture_eV": null, "emission_peak_if_radiative_eV": 1.11, "emission_width_at_300_K_eV": 0.23}}, "bader_charges": {"method": "Bader's partition of r²SCAN+rVV10's density in our DFT code, on VASP's structures and spins, in units of e. They are usually much smaller than formal charges.", "by_the_cell's_charge": {"+1": {"guest": -0.34, "atom_that_it_replaces": -0.6, "nearest_neighbours": [{"element": "Zn", "count": 3, "mean_charge": 0.55, "in_the_perfect_crystal": 0.6}]}, "0": {"guest": -0.39, "atom_that_it_replaces": -0.6, "nearest_neighbours": [{"element": "Zn", "count": 3, "mean_charge": 0.51, "in_the_perfect_crystal": 0.6}]}, "−1": {"guest": -0.57, "atom_that_it_replaces": -0.6, "nearest_neighbours": [{"element": "Zn", "count": 4, "mean_charge": 0.5, "in_the_perfect_crystal": 0.6}]}, "−2": {"guest": -0.62, "atom_that_it_replaces": -0.6, "nearest_neighbours": [{"element": "Zn", "count": 4, "mean_charge": 0.47, "in_the_perfect_crystal": 0.6}]}, "−3": {"guest": -0.62, "atom_that_it_replaces": -0.6, "nearest_neighbours": [{"element": "Zn", "count": 4, "mean_charge": 0.4, "in_the_perfect_crystal": 0.6}]}}}, "second_code": {"method": "Our DFT code repeated the stable states in r²SCAN+rVV10 as single points on VASP's structures and spins, with its own PAW files and its own energies of the elements. It then searched each for a lower electronic state, with the spin free and the atoms held. The structures, the band edges, any change in a larger supercell and any hydrogen-like estimate are taken from the first calculation, so those aren't checked.", "levels_above_valence_band": {"(+1/0)": {"VASP_eV": 0.04, "dft_eV": 0.05, "difference_as_percent_of_the_gap": 0.3}, "(0/−1)": {"VASP_eV": 0.6, "dft_eV": 0.6, "difference_as_percent_of_the_gap": 0.2}, "(−1/−2)": {"VASP_eV": 1.02, "dft_eV": 1.01, "difference_as_percent_of_the_gap": -0.2}, "(−2/−3)": {"VASP_eV": 1.79, "dft_eV": 1.77, "difference_as_percent_of_the_gap": -0.9}}, "formation_energy_from_the_elements_in_mid_gap": {"VASP_eV": 4.57, "dft_eV": 4.58, "difference_as_percent": 0.4}, "search_by_charge": {"+1": "It found no state more than 0.05 eV lower.", "0": "It found no state more than 0.05 eV lower.", "−1": "It found no state more than 0.05 eV lower.", "−2": "It found no state more than 0.05 eV lower.", "−3": "It found no state more than 0.05 eV lower."}}, "g0w0": {"method": "Our DFT code ran G₀W₀ from r²SCAN, without spin–orbit coupling, on the host's own cell, with a k-mesh of 4×4×4, and on the defect's closed shells, with the supercell's 54 sites and one k-point. A closed shell's quasiparticle gives the level with the atoms held, and our own code corrects that for the cell's size, taking its charge as a point. VASP's energy of the relaxation that follows is added where an electron leaves, and subtracted where one arrives. A level that takes several electrons at once is the mean of its steps. These levels weren't converged in the cell's size or checked against measurements, and a d or f level can depend strongly on the functional from which G₀W₀ starts.", "host's_gap_eV": 2.53, "levels": {"(−1/−2)": {"r²SCAN+rVV10's_level_as_percent_of_HSE06's_gap": 44, "G₀W₀'s_level_above_its_valence_band_eV": 1.29, "as_percent_of_its_gap": 51, "steps": [{"from_charge": -1, "to_charge": -2, "G₀W₀'s_level_with_the_atoms_held_eV": 1.43, "change_in_a_larger_supercell_eV": -0.01}]}, "(−2/−3)": {"r²SCAN+rVV10's_level_as_percent_of_HSE06's_gap": 77, "G₀W₀'s_level_above_its_valence_band_eV": 1.93, "as_percent_of_its_gap": 76, "steps": [{"from_charge": -3, "to_charge": -2, "G₀W₀'s_level_with_the_atoms_held_eV": 1.63, "r²SCAN+rVV10's_relaxation_energy_in_the_first_supercell_eV": 0.32, "change_in_a_larger_supercell_eV": -0.03}]}}}}, "HSE06": {"method": {"name": "HSE06 supercell at one k-point, with the atoms relaxed from where r²SCAN+rVV10 left them after a search in PBEsol, and corrected for its size, with r²SCAN+rVV10's changes of energy in a larger supercell of 128 atoms", "program": "Our DFT code, after the semilocal runs in VASP 6.6.1, with our own scripts for the search, the relaxations and the size correction", "known_error": "As it's run here, against 18 measured levels of s and p elements on a site (13 in Si or Ge), this method was 0.08 eV off on average, or 9% of the gap (36% at worst), and mostly too high, where guessing mid-gap is 32% off. That passed our mark. The tests of the method as it's run here weren't blind: the calculation, and our rules for which values count, were refined after results on those cases had been seen, though nothing was fitted to them."}, "values": {"host_band_gap_eV": 2.32, "stable_charges": [1, 0, -1, -2, -3], "transition_levels": [{"charges": "+1/0", "above_valence_band_eV": 0.02, "below_conduction_band_eV": 2.31}, {"charges": "0/-1", "above_valence_band_eV": 0.66, "below_conduction_band_eV": 1.66}, {"charges": "-1/-2", "above_valence_band_eV": 1.03, "below_conduction_band_eV": 1.29}, {"charges": "-2/-3", "above_valence_band_eV": 1.79, "below_conduction_band_eV": 0.53}]}}, "DD-RSH-CAM": {"method": {"name": "DD-RSH-CAM supercell at one k-point, with the atoms relaxed from where r²SCAN+rVV10 left them after a search in PBEsol, and corrected for its size, with r²SCAN+rVV10's changes of energy in a larger supercell of 128 atoms", "program": "Our DFT code, after the semilocal runs in VASP 6.6.1, with our own scripts for the search, the relaxations and the size correction", "known_error": "As it's run here, against 16 measured levels of s and p elements on a site (13 in Si or Ge), this method was 0.10 eV off on average, or 10% of the gap (42% at worst), and mostly too high, where guessing mid-gap is 31% off. That passed our mark. It gave no value for 2 more. The tests of the method as it's run here weren't blind: the calculation, and our rules for which values count, were refined after results on those cases had been seen, though nothing was fitted to them."}, "values": {"host_band_gap_eV": 2.81, "stable_charges": [1, 0, -1, -2, -3], "transition_levels": [{"charges": "+1/0", "above_valence_band_eV": 0.27, "below_conduction_band_eV": 2.54}, {"charges": "0/-1", "above_valence_band_eV": 0.77, "below_conduction_band_eV": 2.04}, {"charges": "-1/-2", "above_valence_band_eV": 1.29, "below_conduction_band_eV": 1.52}, {"charges": "-2/-3", "above_valence_band_eV": 2.12, "below_conduction_band_eV": 0.69}]}}}, "formation_energy_from_the_elements_in_mid_gap": {"about": "The guest comes from its element at 0 K, and any atom that it replaces returns to its own, so no compound limits their chemical potentials. The Fermi level is in the middle of HSE06's gap, and each method has its own lowest charge there. The elements have r²SCAN's structures and magnetic orders in each method, but for weak moments and moves worth under 0.05 eV, and any change that r²SCAN found in a larger supercell is added in each. Unless it's noted otherwise, the r²SCAN and rev-vdW-DF2 values are VASP's, shifted by our DFT code's difference from it on single points in r²SCAN. The HSE06 value comes from the same code and supercells as its levels, with no dispersion forces. The rev-vdW-DF2 value comes from single points in VASP on r²SCAN's structures and spins, at each charge within 0.5 eV of the lowest in r²SCAN. HSE06's and rev-vdW-DF2's formation energies haven't been checked against measurements.", "r²SCAN+rVV10": {"program": "VASP, shifted towards our DFT code", "charge": -2, "energy_eV": 4.58}, "HSE06": {"program": "our DFT code", "charge": -2, "energy_eV": 4.85, "by_charge_with_fermi_level_at_valence_band_top_eV": {"+1": 5.46, "0": 5.48, "−1": 6.14, "−2": 7.17, "−3": 8.97}}, "rev-vdW-DF2": {"program": "VASP, shifted towards our DFT code", "charge": -2, "energy_eV": 3.91}, "agreement": {"on_the_sign": "they agree", "spread_eV": 0.94, "spread_as_percent_of_the_mean_size": 21}}, "explaining_quantities": {"about": "These are for the first supercell, and the charges that came out stable, except those whose energy is only an estimate. Each functional relaxes from the last one's structure, and stops once it's predicted to gain under 8 meV more (16 in r²SCAN, after its first step), so distances may be a few hundredths of an Å off its own minimum, or still the last one's. One k-point can split bonds that should be equal, by as much as 6% for a soft centre in a narrow gap, and so a splitting of that size doesn't show a real distortion. A guest's move off its site may be false too. Orbitals are Kohn–Sham ones at the supercell's one k-point, which misses the band edges, and count from that functional's own valence-band top with no correction for the cell's charge, so they aren't transition levels. The nearest atoms needn't all be bonded.", "host_band_edges_on_r²SCAN+rVV10's_structure_with_the_mean_potentials_aligned": {"r²SCAN+rVV10": {"valence_band_top_eV": 0.0, "conduction_band_bottom_eV": 1.84}, "HSE06": {"valence_band_top_eV": -0.28, "conduction_band_bottom_eV": 2.05}}, "host_static_permittivity_in_r²SCAN_principal_values": [10.3, 10.3, 10.3], "r²SCAN+rVV10": {"moments_and_shares": "within VASP's atomic spheres", "nearest_atoms_of_the_replaced_atom_Å": {"Zn": [2.63, 2.63, 2.64, 2.64]}, "by_charge": {"+1": {"nearest_atoms_Å": {"Zn": [2.11, 2.15, 2.16], "Te": [3.71]}, "guest_off_its_site_Å": 0.68, "largest_move_of_a_host_atom_Å": 0.62, "the_cell's_moment_μB": 2, "moment_on_the_guest_μB": 0.38, "highest_filled_orbital": {"eV": -0.05, "percent_on_the_guest": 5}, "lowest_empty_orbital": {"percent_on_the_guest": 20}}, "0": {"nearest_atoms_Å": {"Zn": [2.05, 2.07, 2.15, 3.73]}, "guest_off_its_site_Å": 0.57, "largest_move_of_a_host_atom_Å": 0.53, "the_cell's_moment_μB": 1, "moment_on_the_guest_μB": 0.22, "highest_filled_orbital": {"eV": -0.09, "percent_on_the_guest": 5}, "lowest_empty_orbital": {"eV": 0.47, "percent_on_the_guest": 24}}, "-1": {"is_settled": false, "no_atom_moved_in_this_functional": true, "nearest_atoms_Å": {"Zn": [2.04, 2.04, 2.16, 2.17]}, "guest_off_its_site_Å": 0.19, "largest_move_of_a_host_atom_Å": 0.76, "the_cell's_moment_μB": 0, "highest_filled_orbital": {"eV": -0.16, "percent_on_the_guest": 12}, "lowest_empty_orbital": {"eV": 0.52, "percent_on_the_guest": 22}}, "-2": {"no_atom_moved_in_this_functional": true, "nearest_atoms_Å": {"Zn": [2.03, 2.04, 2.08, 2.09]}, "guest_off_its_site_Å": 0.09, "largest_move_of_a_host_atom_Å": 0.69, "the_cell's_moment_μB": 1, "moment_on_the_guest_μB": 0.21, "highest_filled_orbital": {"eV": 0.28, "percent_on_the_guest": 16}, "lowest_empty_orbital": {"eV": 1.08, "percent_on_the_guest": 21}}, "-3": {"no_atom_moved_in_this_functional": true, "nearest_atoms_Å": {"Zn": [2.01, 2.01, 2.01, 2.01]}, "guest_off_its_site_Å": 0.06, "largest_move_of_a_host_atom_Å": 0.66, "the_cell's_moment_μB": 0, "highest_filled_orbital": {"eV": 0.67, "percent_on_the_guest": 20}, "lowest_empty_orbital": {"eV": 2.63, "percent_on_the_guest": 0}}}}, "HSE06": {"moments_and_shares": "Hirshfeld's and Voronoi's, in our DFT code", "nearest_atoms_of_the_replaced_atom_Å": {"Zn": [2.63, 2.63, 2.64, 2.64]}, "by_charge": {"+1": {"nearest_atoms_Å": {"Zn": [2.21, 2.23, 2.25], "Te": [3.65]}, "guest_off_its_site_Å": 0.79, "largest_move_of_a_host_atom_Å": 0.69, "the_cell's_moment_μB": 2, "moment_on_the_guest_μB": 0.76, "highest_filled_orbital": {"eV": -0.12, "percent_on_the_guest": 4}, "lowest_empty_orbital": {"eV": 0.71, "percent_on_the_guest": 34}}, "0": {"nearest_atoms_Å": {"Zn": [2.08, 2.1, 2.21], "Te": [3.75]}, "guest_off_its_site_Å": 0.6, "largest_move_of_a_host_atom_Å": 0.58, "the_cell's_moment_μB": 1, "moment_on_the_guest_μB": 0.38, "highest_filled_orbital": {"eV": -0.12, "percent_on_the_guest": 8}, "lowest_empty_orbital": {"eV": 1.03, "percent_on_the_guest": 33}}, "-1": {"nearest_atoms_Å": {"Zn": [2.07, 2.07, 2.23, 2.24]}, "guest_off_its_site_Å": 0.23, "largest_move_of_a_host_atom_Å": 0.76, "the_cell's_moment_μB": 0, "highest_filled_orbital": {"eV": -0.18, "percent_on_the_guest": 6}, "lowest_empty_orbital": {"eV": 1.09, "percent_on_the_guest": 35}}, "-2": {"nearest_atoms_Å": {"Zn": [2.04, 2.04, 2.09, 2.1]}, "guest_off_its_site_Å": 0.1, "largest_move_of_a_host_atom_Å": 0.69, "the_cell's_moment_μB": 1, "moment_on_the_guest_μB": 0.34, "highest_filled_orbital": {"eV": 0.29, "percent_on_the_guest": 22}, "lowest_empty_orbital": {"eV": 1.58, "percent_on_the_guest": 30}}, "-3": {"nearest_atoms_Å": {"Zn": [2.01, 2.01, 2.01, 2.01]}, "guest_off_its_site_Å": 0.06, "largest_move_of_a_host_atom_Å": 0.66, "the_cell's_moment_μB": 0, "highest_filled_orbital": {"eV": 0.68, "percent_on_the_guest": 25}, "lowest_empty_orbital": {"eV": 3.17, "percent_on_the_guest": 0}}}}, "DD-RSH-CAM": {"moments_and_shares": "Hirshfeld's and Voronoi's, in our DFT code", "nearest_atoms_of_the_replaced_atom_Å": {"Zn": [2.63, 2.63, 2.64, 2.64]}, "by_charge": {"+1": {"nearest_atoms_Å": {"Zn": [2.24, 2.26, 2.27], "Te": [3.65]}, "guest_off_its_site_Å": 0.77, "largest_move_of_a_host_atom_Å": 0.65, "the_cell's_moment_μB": 2, "moment_on_the_guest_μB": 0.82, "highest_filled_orbital": {"eV": -0.12, "percent_on_the_guest": 4}, "lowest_empty_orbital": {"eV": 1.08, "percent_on_the_guest": 36}}, "0": {"nearest_atoms_Å": {"Zn": [2.1, 2.13, 2.23, 3.68]}, "guest_off_its_site_Å": 0.55, "largest_move_of_a_host_atom_Å": 0.51, "the_cell's_moment_μB": 1, "moment_on_the_guest_μB": 0.41, "highest_filled_orbital": {"eV": -0.1, "percent_on_the_guest": 10}, "lowest_empty_orbital": {"eV": 1.42, "percent_on_the_guest": 35}}, "-1": {"nearest_atoms_Å": {"Zn": [2.1, 2.1, 2.26, 2.27]}, "guest_off_its_site_Å": 0.25, "largest_move_of_a_host_atom_Å": 0.75, "the_cell's_moment_μB": 0, "highest_filled_orbital": {"eV": -0.11, "percent_on_the_guest": 19}, "lowest_empty_orbital": {"eV": 1.48, "percent_on_the_guest": 38}}, "-2": {"nearest_atoms_Å": {"Zn": [2.06, 2.06, 2.11, 2.11]}, "guest_off_its_site_Å": 0.11, "largest_move_of_a_host_atom_Å": 0.68, "the_cell's_moment_μB": 1, "moment_on_the_guest_μB": 0.37, "highest_filled_orbital": {"eV": 0.4, "percent_on_the_guest": 28}, "lowest_empty_orbital": {"eV": 2.04, "percent_on_the_guest": 31}}, "-3": {"nearest_atoms_Å": {"Zn": [2.01, 2.01, 2.02, 2.02]}, "guest_off_its_site_Å": 0.06, "largest_move_of_a_host_atom_Å": 0.66, "the_cell's_moment_μB": 0, "highest_filled_orbital": {"eV": 0.83, "percent_on_the_guest": 29}, "lowest_empty_orbital": {"eV": 3.56, "percent_on_the_guest": 0}}}}}, "structure": {"host": {"relaxed_in": "r²SCAN+rVV10", "relaxed_by": "our DFT code", "cell": {"a": 6.081}, "sites": [["Zn", "4a", 0, 0, 0], ["Te", "4c", 0.25, 0.25, 0.25]], "starting_structure": "a measured one from the Crystallography Open Database"}, "defect_in_r²SCAN+rVV10": {"supercell_vectors_Å": [[9.122, 0.0, -9.122], [0.0, 9.122, -9.122], [9.122, 9.122, 0.0]], "the_16_nearest_atoms_from_the_guest_by_charge_Å": {"+1": [["Zn", 0.97, 0.93, -1.63], ["Zn", 0.92, -1.63, 1.05], ["Zn", -1.63, 0.92, 1.07], ["Te", 2.61, 2.62, -0.35], ["Te", 2.6, -0.34, 2.65], ["Te", -0.37, 2.63, 2.66], ["Zn", -2.29, -2.26, -2.26], ["Te", -3.34, 2.55, -0.31], ["Te", -0.36, 2.57, -3.33], ["Te", 2.57, -3.37, -0.31], ["Te", 2.59, -0.39, -3.35], ["Te", -0.4, -3.38, 2.64], ["Te", -3.39, -0.39, 2.65], ["Zn", 4.19, 1.17, 1.17], ["Zn", 1.15, 4.2, 1.17], ["Zn", 1.14, 1.17, 4.25]], "0": [["Zn", -1.08, -0.82, -1.54], ["Zn", 1.55, -0.78, 1.12], ["Zn", -0.99, 1.6, 1.05], ["Zn", 2.13, 2.22, -2.1], ["Te", -2.72, -2.62, -0.28], ["Te", 0.31, -2.61, 2.73], ["Te", -2.7, 0.34, 2.71], ["Te", 3.27, -2.56, -0.23], ["Te", 0.25, -2.58, -3.25], ["Te", -2.67, 3.34, -0.24], ["Te", -2.73, 0.36, -3.29], ["Te", 0.26, 3.35, 2.71], ["Te", 3.32, 0.36, 2.76], ["Zn", -1.23, -4.14, 1.26], ["Zn", -4.29, -1.16, 1.25], ["Zn", -1.23, -1.16, 4.31]], "-1, not settled": [["Zn", 1.18, -1.09, 1.26], ["Zn", -1.18, -1.08, -1.27], ["Zn", 0.96, 1.63, -1.05], ["Zn", -0.99, 1.6, 1.08], ["Te", -2.89, 0.26, 2.89], ["Te", -2.99, -2.83, -0.05], ["Te", 3.01, -2.82, 0.03], ["Te", 2.92, 0.27, -2.93], ["Te", -0.01, -2.84, -3.03], ["Te", 0.03, -2.86, 3.02], ["Te", 2.98, 0.1, 2.97], ["Te", -2.97, 0.11, -3.0], ["Te", 2.96, 3.18, -0.04], ["Te", -2.95, 3.19, 0.0], ["Te", 0.02, 3.21, 2.98], ["Te", -0.01, 3.21, -3.0]], "-2": [["Zn", 1.16, -1.13, 1.23], ["Zn", -1.17, -1.12, -1.23], ["Zn", 1.02, 1.45, -1.09], ["Zn", -1.04, 1.44, 1.09], ["Te", -2.95, 0.15, 2.95], ["Te", -3.0, -2.91, -0.05], ["Te", 2.95, 0.15, -2.96], ["Te", 3.0, -2.91, 0.04], ["Te", -0.02, -2.92, -3.01], ["Te", 0.02, -2.93, 3.01], ["Te", 2.97, 0.01, 2.97], ["Te", -2.98, 0.02, -2.99], ["Te", 2.96, 3.08, -0.04], ["Te", -2.97, 3.09, 0.03], ["Te", -0.02, 3.1, 2.99], ["Te", 0.01, 3.1, -3.0]], "-3": [["Zn", -1.21, 1.1, 1.17], ["Zn", 1.17, 1.12, -1.19], ["Zn", -1.14, -1.2, -1.15], ["Zn", 1.14, -1.22, 1.13], ["Te", -0.08, 2.92, 2.96], ["Te", 2.98, 2.92, -0.08], ["Te", 2.96, -0.13, 2.95], ["Te", -2.99, 2.93, 0.05], ["Te", 0.06, 2.93, -3.0], ["Te", -2.97, -0.12, -2.98], ["Te", -3.02, -0.03, 3.0], ["Te", 3.01, -0.03, -3.02], ["Te", 0.03, -3.05, 2.98], ["Te", -3.0, -3.05, -0.05], ["Te", 2.99, -3.05, 0.02], ["Te", -0.04, -3.05, -3.0]]}}}, "notes": {"on all the methods": ["Charges from +1 to −3 were calculated, in a supercell of 54 atoms whose images lie 12.9 Å apart. There, at one mean-value k-point, away from Γ, VASP relaxed 77 defect structures with PBEsol, and then, with r²SCAN+rVV10, the best at each charge that the defect held. A relaxation stops, often at its first step in the second functional, once it is predicted to gain under 4 meV more in the first or 8 meV in the second (16 after its first step), and that gain is counted. One that runs out of steps may have up to 50 meV left. The size correction (after Kumagai and Oba) uses a static permittivity of 10.3. Of the structures in PBEsol, 52 began from random distortions, at charges of +1, 0, −1, −2 and −3, and twelve of these came to no usable end. Where PBEsol left other forms near the best there, the lowest few were relaxed in r²SCAN+rVV10 too. Last, four in PBEsol began from the best structure of a nearby charge. That stage, with its finds carried to nearby charges, lowered the first supercell's own state by 0.49 eV at 0. Since the first supercell's size can decide between close structures, two more of them, at a charge of −1, were relaxed in r²SCAN+rVV10 in a larger one too. No clearly lower state came of that.", "Only the nearest neighbours are listed, so longer bonds may be left out.", "Every value leaves out spin–orbit coupling, which in r²SCAN+rVV10 narrows the host's gap by 0.27 eV (15%).", "The host was relaxed with its symmetry kept. On a coarser k-mesh that both codes took, VASP's gap with the supercell's PAW files differs from our DFT code's in HSE06 by −0.140 eV (−6.0%), and in DD-RSH-CAM by −0.109 eV (−3.9%). The conduction-band bottom is set by our DFT code's gap, so depths below it from VASP's cells would change by as much against VASP's own.", "DD-RSH-CAM's share of exact exchange comes from the electronic permittivity in r²SCAN, and wasn't made self-consistent. Fitted to the screening in the random-phase approximation on r²SCAN's bands, its inverse range is 1.19 Å⁻¹.", "The search can still miss a lower structure. In 91 settled defects of a random sample, twelve further random starting structures at each charge that they held lowered the least energy at some Fermi level by over 0.1 eV in 11, in r²SCAN's first supercell. The median of those falls was 0.4 eV (17% of the gap), and the largest 1.9 eV. Counting unstable charges too, 27 of 424 states fell by over 0.1 eV. This record's values include no such further random structures.", "At a charge of 0, the stage with random starts replaced the search's earlier state, for a gain of under 0.5 eV. That earlier state didn't go on to any larger supercell or hybrid, where it could be the lower. ", "To scale any error here, 0.1 eV is 4.3% of this crystal's gap in HSE06. The tests and other runs of ours that the methods' notes cite mostly used earlier builds of the programs."], "on r²SCAN+rVV10": ["Aligned by the mean electrostatic potential, HSE06's valence-band top lies 0.28 eV below r²SCAN+rVV10's, and its conduction-band bottom 0.20 eV above r²SCAN+rVV10's, whose gap is 1.84 eV with the supercell's settings. Unless it is said below, a deep level stays put while those edges move, so its depth changes by that edge's shift.", "With r²SCAN+rVV10, VASP also relaxed the states that are stable or nearly so in a larger supercell, of 128 atoms whose images lie 17.2 Å apart, and corrected them likewise. That changed their energies by −0.16 eV at +1, +0.13 eV at 0, +0.07 eV at −1, +0.06 eV at −2 and +0.03 eV at −3. The results include those changes, while the structures are the first cell's. Any other charge takes the change of the nearest one that was repeated. Counting from the valence-band top, the first cell alone gave (0/−1) at 0.66 eV; (−1/−2) at 1.03 eV; (−2/−3) at 1.82 eV. A still larger cell might move (+1/0) by up to as much again, either way.", "At a charge of −3, it has 4 Zn at 2.01 Å, where Te had 4 Zn at 2.63 Å. At a charge of −2, with one unpaired electron and 47% of the atoms' spin on one B and one Zn, it has 4 Zn at 2.03 to 2.09 Å, where Te had 4 Zn at 2.63 Å. At a charge of −1, it has 4 Zn at 2.04 to 2.17 Å, where Te had 4 Zn at 2.63 Å, and 2 Zn atoms have moved 0.7 to 0.8 Å towards the defect's site. At a charge of 0, with one unpaired electron and 51% of the atoms' spin on one B and one Zn, it has 3 Zn at 2.05 to 2.15 Å, where Te had 4 Zn at 2.63 Å (of which 1 Zn is now 3.73 Å away), and lies 0.6 Å off the site. At a charge of +1, with two unpaired electrons, it has 3 Zn at 2.11 to 2.16 Å, where Te had 4 Zn at 2.63 Å (of which 1 Zn is now 3.93 Å away), and lies 0.7 Å off the site.", "At a charge of −1 the defect can capture an electron from the conduction-band bottom, which frees 1.31 eV. The atoms then move, by 2.3 amu^½ Å in mass-weighted distance, and give 0.19 eV to phonons, so the emission peaks at 1.11 eV. That relaxation includes its change of +0.06 eV from the first supercell to the larger one in r²SCAN+rVV10. Of the first supercell's 0.13 eV, 0.06 eV is the correction for the cell's size, mostly for the ions' polarisation beyond it. The motion and its forces are only those within the cell. They relax too little within the cell for the phonons' energy to be told from noise, but by a classical estimate the band is 0.23 eV wide at half its height at 300 K. As it came, that energy is 37 meV, for a Huang–Rhys factor of 5.2, which is only for information. The two states' parabolas cross 1.6 eV up, which is the classical barrier to capture without light. Any error in HSE06's gap passes into these energies. With so little relaxation the barrier can't be told from noise either. In our tests of an earlier version of this method in GaN, emission peaks were 0.15 to 0.9 eV too low, or 4 to 26% of its gap.", "The spin isn't settled, since in the first supercell, with two unpaired electrons the charge of −1 lies only about 0.06 eV higher than with none.", "These further numbers aren't settled. At a charge of −2 the search for a trapped hole found one that is bound by 1.76 eV, but only 24% of it lies on its leading atom. The distortion that traps the hole costs 0.33 eV, so that its light would peak at 0.23 eV.", "The size correction reaches 1.9 eV in the first supercell, so the energy at a charge of −3 is less sure. The level (+1/0) lies inside r²SCAN's own valence band, and would leave the gap if it moved with that edge to HSE06's. The level (+1/0) lies so near the valence-band top that the charge +1 may not be stable.", "The chemical potentials rest on energies at 0 K in r²SCAN+rVV10, by our DFT code, of the elements, the host and any competing phases, each relaxed within its symmetry and searched for lower magnetic states in small cells. Those phases were picked from lists of known and predicted crystals by earlier calculations and learned potentials' estimates, so one may have been missed. Unmeasured cells that seem to be only the host with a little of the guest weren't counted."], "on HSE06": ["Our DFT code then relaxed the perfect cell and six of the defect's structures in HSE06, on the same lattice but without dispersion forces. The perfect cell's atoms hardly moved. The valence-band top is the perfect cell's highest level, moved by HSE06's step from its k-point to the true top, and the gap of 2.3 eV is HSE06's by our DFT code.", "At each structure's end our DFT code searched for a lower electronic state, with the net spin free. The atoms were held in that search, so it can miss a state that is lower only once they have moved. For the states that count it found none more than 0.03 eV lower.", "With r²SCAN+rVV10, VASP also relaxed the states that are stable or nearly so in a larger supercell, of 128 atoms whose images lie 17.2 Å apart, and corrected them likewise. That changed their energies by −0.16 eV at +1, +0.13 eV at 0, +0.07 eV at −1, +0.06 eV at −2 and +0.03 eV at −3. HSE06 wasn't run in that cell, and its energies at those charges are given the same changes. A still larger cell might move a level by up to as much again, either way. Any other charge takes the change of the nearest one that was repeated.", "Counting from the valence-band top, the study from r²SCAN+rVV10's energies, in the same gap, has (+1/0) at 0.04 eV; (0/−1) at 0.60 eV; (−1/−2) at 1.02 eV; (−2/−3) at 1.79 eV.", "At a charge of −3, it has 4 Zn at 2.01 Å, where Te had 4 Zn at 2.63 Å. At a charge of −2, with one unpaired electron and 61% of the atoms' spin on one B and two Zn, it has 4 Zn at 2.04 to 2.10 Å, where Te had 4 Zn at 2.63 Å. At a charge of −1, it has 4 Zn at 2.07 to 2.24 Å, where Te had 4 Zn at 2.63 Å, and 2 Zn atoms have moved 0.7 to 0.8 Å towards the defect's site. At a charge of 0, with one unpaired electron and 56% of the atoms' spin on one B and one Zn, it has 3 Zn at 2.08 to 2.21 Å, where Te had 4 Zn at 2.63 Å (of which 1 Zn is now 3.80 Å away), and lies 0.6 Å off the site. At a charge of +1, with two unpaired electrons and 38% of the atoms' spin on one B, it has 3 Zn at 2.21 to 2.25 Å, where Te had 4 Zn at 2.63 Å (of which 1 Zn is now 4.11 Å away), and lies 0.8 Å off the site.", "The defect's own relaxation in HSE06 gained 0.09 eV at +1, 0.03 eV at 0, 0.06 eV at −1, 0.01 eV at −2 and 0.00 eV at −3.", "The atoms then move, by 3.8 amu^½ Å in mass-weighted distance, and give 0.38 eV to phonons, so the emission peaks at 0.91 eV. That relaxation includes its change of +0.06 eV from the first supercell to the larger one in r²SCAN+rVV10. Of the first supercell's 0.32 eV, 0.07 eV is the correction for the cell's size, mostly for the ions' polarisation beyond it. The motion and its forces are only those within the cell. By the forces that set off that motion, the phonons' mean energy is 32 meV, and so the Huang–Rhys factor is 12. That makes the band 0.26 eV wide at half its height in the cold, and 0.35 eV at 300 K. The two states' parabolas cross 0.55 eV up, which is the classical barrier to capture without light. Any error in HSE06's gap passes into these energies. Stiff modes rule the phonons' mean energy, so the Huang–Rhys factor is a lower bound. This hybrid's light, as it's calculated here, wasn't checked against measurement.", "The level (+1/0) lies so near the valence-band top that the charge +1 may not be stable."], "on DD-RSH-CAM": ["Our DFT code then relaxed the perfect cell and six of the defect's structures in DD-RSH-CAM, on the same lattice but without dispersion forces. The perfect cell's atoms hardly moved. The valence-band top is the perfect cell's highest level, moved by DD-RSH-CAM's step from its k-point to the true top, and the gap of 2.8 eV is DD-RSH-CAM's by our DFT code. DD-RSH-CAM's share of exact exchange falls from 100% at short range to 13% at long range, which is the inverse of the crystal's electronic permittivity, and is half way between at 0.4 Å.", "At each structure's end our DFT code searched for a lower electronic state, with the net spin free. The atoms were held in that search, so it can miss a state that is lower only once they have moved. For the states that count it found none more than 0.03 eV lower.", "With r²SCAN+rVV10, VASP also relaxed the states that are stable or nearly so in a larger supercell, of 128 atoms whose images lie 17.2 Å apart, and corrected them likewise. That changed their energies by −0.16 eV at +1, +0.13 eV at 0, +0.07 eV at −1, +0.06 eV at −2 and +0.03 eV at −3. DD-RSH-CAM wasn't run in that cell, and its energies at those charges are given the same changes. A still larger cell might move a level by up to as much again, either way. Any other charge takes the change of the nearest one that was repeated.", "Counting from the valence-band top, the study from r²SCAN+rVV10's energies, in HSE06's gap of 2.3 eV, has (+1/0) at 0.04 eV; (0/−1) at 0.60 eV; (−1/−2) at 1.02 eV; (−2/−3) at 1.79 eV. That puts (+1/0) 2.28 eV, (0/−1) 1.73 eV, (−1/−2) 1.31 eV and (−2/−3) 0.53 eV below HSE06's conduction-band bottom.", "At a charge of −3, it has 4 Zn at 2.02 Å, where Te had 4 Zn at 2.63 Å. At a charge of −2, with one unpaired electron and 37% of the atoms' spin on one B, it has 4 Zn at 2.06 to 2.11 Å, where Te had 4 Zn at 2.63 Å. At a charge of −1, it has 4 Zn at 2.10 to 2.27 Å, where Te had 4 Zn at 2.63 Å, and lies 0.3 Å off the site, and 2 Zn atoms have moved 0.7 to 0.8 Å towards the defect's site. At a charge of 0, with one unpaired electron and 59% of the atoms' spin on one B and one Zn, it has 3 Zn at 2.10 to 2.23 Å, where Te had 4 Zn at 2.63 Å (of which 1 Zn is now 3.68 Å away), and lies 0.6 Å off the site. At a charge of +1, with two unpaired electrons and 41% of the atoms' spin on one B, it has 3 Zn at 2.24 to 2.27 Å, where Te had 4 Zn at 2.63 Å (of which 1 Zn is now 4.04 Å away), and lies 0.8 Å off the site.", "The defect's own relaxation in DD-RSH-CAM gained 0.16 eV at +1, 0.07 eV at 0, 0.12 eV at −1, 0.04 eV at −2 and 0.01 eV at −3.", "That relaxation includes its change of +0.06 eV from the first supercell to the larger one in r²SCAN+rVV10. Of the first supercell's 0.37 eV, 0.07 eV is the correction for the cell's size, mostly for the ions' polarisation beyond it. The motion and its forces are only those within the cell. By the forces that set off that motion, the phonons' mean energy is 30 meV, and so the Huang–Rhys factor is 14. That makes the band 0.27 eV wide at half its height in the cold, and 0.37 eV at 300 K. The two states' parabolas cross 0.70 eV up, which is the classical barrier to capture without light. Any error in DD-RSH-CAM's gap passes into these energies. Stiff modes rule the phonons' mean energy, so the Huang–Rhys factor is a lower bound. This hybrid's light, as it's calculated here, wasn't checked against measurement."]}, "run_times": ["HSE06 single point, with a search for lower states, in our DFT code, 2 runs (54 atoms): 175 to 311 s each on 8 vCPUs (AMD EPYC, Intel Xeon).", "HSE06 relaxation, with a search for lower states, in our DFT code, 7 runs (54 atoms): 92 to 859 s each on 8 vCPUs (AMD EPYC, Intel Xeon).", "HSE06 band edges of the host in our DFT code (2 atoms): 6 s on 16 vCPUs (AMD EPYC).", "DD-RSH-CAM single point, with a search for lower states, in our DFT code, 2 runs (54 atoms): 237 to 482 s each on 8 vCPUs (AMD EPYC, Intel Xeon).", "DD-RSH-CAM relaxation, with a search for lower states, in our DFT code, 7 runs (54 atoms): 116 to 1,892 s each on 8 vCPUs (AMD EPYC, Intel Xeon).", "DD-RSH-CAM band edges of the host in our DFT code (2 atoms): 7 s on 16 vCPUs (AMD EPYC).", "HSE06 single point of a reference in our DFT code, 2 runs (3 to 12 atoms): 18 to 22 s each on 8 vCPUs (AMD EPYC).", "r²SCAN+rVV10 single point, with a search for lower states, in our DFT code, 6 runs (54 atoms): 42 to 131 s each on 8 vCPUs (AMD EPYC, Intel Xeon).", "r²SCAN+rVV10 single point of a reference in our DFT code, 2 runs (3 to 12 atoms): 3 to 9 s each on 8 vCPUs (AMD EPYC, Intel Xeon).", "G₀W₀ of the host in our DFT code (2 atoms): 7 s on 16 vCPUs (AMD EPYC).", "G₀W₀ of a doped supercell in our DFT code, 2 runs (54 atoms): 336 to 724 s each on 16 vCPUs (Intel Xeon)."]}